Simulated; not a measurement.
{"fragment": "Ru(cyclo[C(CH2CH2)CHCHCHCHCH])(CH2CHCHCH2)", "formula": "RuC12H15", "face": "Ru(10-15)", "about": "Part of a network of reactions for the thermal atomic layer deposition of Ru on itself. The slab was cut from the crystal at rev-vdW-DF2's lattice (a = 2.711, c = 4.276 Å), and is 7.2 Å thick, with its lowest 50% of atoms held. It has narrow (0001) terraces, between steps of both close-packed sorts. In rev-vdW-DF2's tests of this slab with Cl, CO and an adatom, a finer k-mesh than the energies' moved an energy of adsorption by up to 0.01 eV (0.6%), a wider cell (where the site was the same) by 0.01 eV (0.6%), and more held layers by 0.13 eV (7.0%), where the percentages are of those energies' mean size.", "method": "Plane-wave PAW DFT. rev-vdW-DF2 made the structures and vibrations, from starts that learned potentials proposed, and r²SCAN+rVV10, optB88-vdW and RPBE are single points on those structures. optB88-vdW is close kin to rev-vdW-DF2, so their agreement shows little, and RPBE has no dispersion, so it binds large fragments too weakly. A star marks what is adsorbed. Each fragment is alone in its cell on a clean face, where a film that grows is crowded and rough. Energies are electronic, with no zero-point energy unless they say so. The slab is Ru100, with its lowest 50 atoms held, in a cell of 1.69 nm² by 25 Å, with a dipole correction. Its k-mesh is 2×2 shifted for structures and 2×2 shifted for energies, which are extrapolated from a Gaussian smearing of 0.2 eV. Each energy had a search for lower electronic states. rev-vdW-DF2's also tested for a magnet, and the other methods have spin only where it found one. Free molecules and solids were relaxed in rev-vdW-DF2 too, in cells and meshes of their own, and each method has one cutoff for them and the slab. Atoms count as bonded within 1.22 times the sum of their covalent radii plus 0.1 Å, and hollows of different stacking aren't told apart. Wavenumbers are with the slab held still, so by the reduced mass the stretch of a bond to one of its atoms is too low, by up to about half where that atom is much the lighter.", "search": "The learned potential PET-MAD relaxed 112 starts, which were made by docking it at random sites. It then tried 96 changes to the lowest. Another learned potential relaxed 144 more starts. DFT relaxed 5 of the proposed structures. Its state came from none of those searches' starts, but from a second search or a saddle's descent.", "known_errors": ["Against 9 binding energies of H, O and small molecules on Ru, Rh and Ir, derived from measurements, the mean absolute error was 0.33 eV (29% of the mean size) in rev-vdW-DF2, 0.49 (43%) in r²SCAN+rVV10, 0.33 (29%) in optB88-vdW and 0.29 (25%) in RPBE. In rev-vdW-DF2, all of them were too strong. RPBE's error is mostly that of NH₃ and two alkanes, which it binds too weakly or not at all. In rev-vdW-DF2, 7 differences between them of over 0.2 eV (0.61 on average) were 25% off, and 100% had the right sign. So rev-vdW-DF2 missed our pass mark (0.2 eV and 25%, with differences under 50% off and 85% right in sign). Trends between faces are barely tested. No measured case had a halogen, a precursor or a large ligand, or was on Mo or a compound.", "In all 26 whole reactions that were checked against tabulated enthalpies (of metal halides, carbonyls and RuO₄), all four methods put the way from the gaseous precursor to the film too far uphill, by a mean 1.6 to 1.9 eV a molecule (47% to 57% of the mean size). Their spread doesn't show this error, and how it's shared among the steps is unknown.", "A random 75 early fragments were searched again, about three times as hard and from another seed. In rev-vdW-DF2 that found a state over 0.1 eV lower (3% of a mean formation energy) in 6 of them, by at most 0.8 eV. The larger ones among them had had about 50 to 65 starts on PET-MAD, where later ones have 112."], "first_starts_that_became_something_else_on_PET-MAD": {"Ru([CH]1[CH][CH][C]2([CH][CH]1)[CH2][CH2]2)(CH2CHCHCH2)*": 3, "RuH(cyclo[C(CH2CH2)CCHCHCHCH])(CH2CHCHCH2)*": 2, "Ru([C]1[CH][CH]2[CH][CH][C]1[CH2][CH2]2)(CH2CHCHCH2)* + H*": 1, "RuH(cyclo[C(CH2CH2)CHCHCHCHCH])(CH2CHCCH2)*": 1, "others": 7}, "formation_energy_eV": {"reaction": "Ru(solid) + 12 CH4(g) → Ru(cyclo[C(CH2CH2)CHCHCHCHCH])(CH2CHCHCH2)* + 16.5 H2(g)", "rev-vdW-DF2": 7.82, "r²SCAN+rVV10": 8.7, "optB88-vdW": 7.93, "RPBE": 12.38, "range": "4.56 eV, 50% of their mean size (0.88 eV without RPBE)", "signs": "agree"}, "in_rev-vdW-DF2": {"bonded": "Ru to 5 Ru; C to 1 Ru (×6); C to 2 Ru; H to 1 Ru", "bonds_to_the_slab_Å": {"Ru1–Ru(s)": [2.5, 2.54, 2.57, 2.62, 2.67], "C2–Ru(s)": [2.14], "C8–Ru(s)": [2.17], "C11–Ru(s)": [2.2], "C13–Ru(s)": [2.19], "C17–Ru(s)": [2.2], "C19–Ru(s)": [2.2, 2.28], "H20–Ru(s)": [2.0], "C22–Ru(s)": [2.17]}, "own_bonds_Å": {"C2–C5": 1.53, "C5–C8": 1.51, "C8–C9": 1.43, "C9–C11": 1.43, "C11–C13": 1.43, "C13–C15": 1.43, "C8–C17": 1.44, "C15–C17": 1.44, "C19–H20": 1.15, "C19–C22": 1.46, "C22–C24": 1.43, "Ru1–C26": 2.15, "C24–C26": 1.44}, "bader_charge_e": -0.76, "bader_charges_e": {"Ru1": 0.19, "C2": -0.23, "C5": 0.07, "C8": -0.08, "C9": -0.07, "C11": -0.1, "C13": -0.1, "C15": -0.09, "C17": -0.11, "C19": -0.25, "C22": -0.1, "C24": -0.09, "C26": -0.18}, "work_function_eV": {"clean": 4.87, "with_it": 4.03}, "d_band_centre_of_the_bonded_atoms_when_clean_eV": -1.4, "largest_move_of_a_slab_atom_Å": 0.11, "wavenumbers_cm-1": "53 75 77 90 115 129 144 170 181 198 210 234 239 264 287 354 357 381 404 407 424 450 476 492 508 562 568 576 642 670 733 739 768 783 785 835 855 857 873 897 905 935 961 964 984 998 1036 1048 1078 1097 1108 1112 1147 1161 1174 1206 1245 1255 1308 1334 1336 1354 1361 1363 1401 1411 1428 1431 1451 2448 2671 2774 2841 2866 2913 2931 2993 3027 3029 3043 3060 3086 3087 3096", "poses_and_their_eV_above_it_on_the_structures_mesh": [["Ru to 5 Ru; C to 1 Ru (×6); C to 2 Ru; H to 1 Ru", 0.0], ["Ru to 5 Ru; C to 1 Ru (×11); H to 1 Ru", 0.09], ["Ru to 5 Ru; C to 1 Ru (×9); C to 2 Ru", 0.36], ["Ru to 5 Ru; C to 1 Ru (×8)", 0.63]], "structure_Å": "Ru1 0.00 0.00 0.59; C2 2.09 -0.62 1.98; H3 1.15 -0.14 2.40; H4 2.88 -0.02 2.47; C5 2.09 -2.09 2.41; H6 1.20 -2.60 1.98; H7 2.00 -2.17 3.51; C8 3.31 -2.88 1.98; C9 3.21 -4.29 1.75; H10 2.21 -4.72 1.64; C11 4.31 -5.19 1.93; H12 4.12 -6.23 2.17; C13 5.63 -4.63 2.02; H14 6.49 -5.22 2.35; C15 5.76 -3.22 1.82; H16 6.77 -2.79 1.81; C17 4.64 -2.33 1.95; H18 4.82 -1.28 2.21; C19 -5.29 0.11 1.79; H20 -5.39 1.24 1.95; H21 -6.11 -0.40 2.31; C22 -3.95 -0.40 2.05; H23 -3.82 -1.27 2.70; C24 -2.80 0.38 1.75; H25 -2.99 1.44 1.44; C26 -1.45 0.10 2.17; H27 -0.94 1.01 2.56; H28 -1.35 -0.76 2.84; Ru(s) 0.62 -1.33 -1.49; Ru(s) -0.75 1.16 -1.50; Ru(s) -2.01 -1.17 -0.72; Ru(s) 2.52 -0.26 -0.08; Ru(s) 1.20 2.16 -0.14; Ru(s) 3.87 -2.57 -0.10; Ru(s) 5.15 -4.98 -0.09; Ru(s) -5.91 1.42 0.03; Ru(s) -4.55 -1.01 0.05"}, "doubts": ["Some of these results are doubtful; see the notes after them."], "notes_on_the_results": {"doubts": ["In DFT 1 of its 5 starts didn't stay whole, and the lowest of those became Ru(cyclo[C(CH2CH2)CHCHCHCHCH])* + CH2CHCHCH2*, so this minimum may be a high and short-lived one, whose energy is no guide to how strongly the face binds it."]}, "run_times": ["a search for a fragment's poses with the learned potential PET-MAD (128 atoms): 1,834 s on 16 vCPUs (AMD EPYC).", "relaxations with a learned potential, and not DFT (128 atoms): 45 s on one shared H100.", "rev-vdW-DF2 relaxation of a slab, 6 runs (100 to 128 atoms): 60 to 2,242 s each on 16 vCPUs (AMD EPYC, Intel Xeon).", "rev-vdW-DF2 single point on a slab, with a search for lower electronic states, 4 runs (100 to 128 atoms): 44 to 945 s each on 16 vCPUs (AMD EPYC).", "r²SCAN+rVV10 single point on a slab, with a search for lower electronic states, 2 runs (100 to 128 atoms): 226 to 861 s each on 16 vCPUs (AMD EPYC).", "optB88-vdW single point on a slab, with a search for lower electronic states, 2 runs (100 to 128 atoms): 54 to 106 s each on 16 vCPUs (AMD EPYC).", "RPBE single point on a slab, with a search for lower electronic states, 2 runs (100 to 128 atoms): 54 to 59 s each on 16 vCPUs (AMD EPYC, Intel Xeon).", "rev-vdW-DF2 force constants of an adsorbate by finite differences in the DFT code, 5 runs (128 atoms): 1,294 to 6,157 s each on 16 vCPUs (AMD EPYC, Intel Xeon)."]}